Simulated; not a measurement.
{"formula": "SrMo2O4(AsO4)2", "space_group": "P2_1/c", "property": "elastic stiffness", "method": {"name": "r²SCAN, from the stresses under strains of about 1% with the atoms relaxed, at 0 K", "program": "dft", "known_error": "In our tests of r²SCAN on semiconductors and insulators without moments, the bulk modulus was typically 6% from the measured one (167 crystals), and the shear modulus 4%, mostly too high (57)."}, "notes": ["The constants are the independent ones, in Voigt's notation, with x along a and y in the plane of a and b.", "The first three moduli are a polycrystal's, as Hill's means of Reuss's and Voigt's bounds, and they give the sound speeds and the Debye temperature. The hydrostatic bulk modulus is a single crystal's, in the limit of zero pressure. The minimum conductivity is Cahill's estimate of what vibrations alone would carry in the same solid fully disordered, at high temperature, and isn't the crystal's.", "An elastically stable crystal can still have unstable vibrations.", "The remaining notes are on the crystal's structure and ground state.", "In a wide-gap oxide of Ti, V, Nb, Ta, Mo or W, the gap in r²SCAN is typically 0 to 15% below the measured edge of absorption, by our tests."], "values": {"bulk_modulus_GPa": 60.1, "shear_modulus_GPa": 33.3, "young_modulus_GPa": 84.3, "poisson_ratio": 0.27, "elastically_stable": true, "elastic_constants_GPa": {"C11": 195, "C12": 34.7, "C13": 41.1, "C22": 76.5, "C23": 33.8, "C33": 95.9, "C44": 29.2, "C55": 38.3, "C66": 26.2, "C15": -6.2, "C25": 0.5, "C35": -18.3, "C46": -0.1}, "density_g_per_cm3": 4.33, "hydrostatic_bulk_modulus_GPa": 55.1, "bulk_modulus_bounds_GPa": [55.1, 65.2], "shear_modulus_bounds_GPa": [30.6, 36.0], "universal_anisotropy_index": 1.1, "bulk_over_shear_modulus": 1.81, "young_moduli_along_x_y_z_GPa": [171, 61.0, 69.1], "linear_compressibilities_along_x_y_z_per_TPa": [2.16, 8.96, 7.03], "longitudinal_sound_speed_km_per_s": 4.91, "transverse_sound_speed_km_per_s": 2.77, "mean_sound_speed_km_per_s": 3.09, "debye_temperature_K": 381, "minimum_lattice_thermal_conductivity_W_per_m_K": 1.0}, "structure": {"cell": {"a": 6.581, "b": 6.876, "c": 10.543, "beta": 91.63}, "sites": [["Sr", "2a", 0, 0, 0], ["Mo", "4e", 0.2517, 0.0454, 0.6647], ["As", "4e", 0.2428, 0.041, 0.3454], ["O", "4e", 0.0477, 0.6198, 0.8405], ["O", "4e", 0.2125, 0.6787, 0.0963], ["O", "4e", 0.2243, 0.185, 0.4728], ["O", "4e", 0.2432, 0.1474, 0.2016], ["O", "4e", 0.2575, 0.5102, 0.3222], ["O", "4e", 0.4615, 0.5899, 0.8603]], "relaxed_in": "r²SCAN", "starting_structure": "a calculated one from the Materials Project"}, "ground_state": {"method": "r²SCAN", "program": "dft", "energy_above_hull_meV_per_atom": 23, "magnetic_order": "none"}, "run_times": {"this_property": ["r²SCAN relaxation in a fixed cell for the elastic constants, 9 runs (34 atoms, 36 k-points): from 21 s (4 steps) to 53 s (7 steps) on 16 vCPUs (AMD EPYC), summing to 5.9 min."]}}